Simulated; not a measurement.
{"material": "amorphous SiO₂/largely crystalline HfO₂ with an oxide layer of 50% Dy and 50% Li", "family": "dipole layers between amorphous silica and largely crystalline hafnia", "design": {"dopant": "Li", "codopant": "Dy", "share": 50}, "added_cations_1e14_per_cm2": {"Dy": 3.63, "Li": 3.63}, "method": "Learned potentials made this structure. NEP89 quenched the two films, and PET-MAD relaxed them, and then, with every mass set to 25 u, melted the middle of the stack at 5000 K, held it at 3200 K for 4.5 ps, cooled it to 1400 K in 9 ps and then to 100 K, and relaxed it. r²SCAN in our DFT code at 500 eV (PAW, Γ point, dipole correction) then relaxed it for up to 12 steps, towards 0.12 eV/Å. Atoms tagged 0 stayed where the potentials put them, and those tagged 2 moved as one body. The undoped stacks' and crystalline oxides' values were calculated beforehand in our DFT code, with the same PAW files. A threshold shift is the vacuum step of a blank, which is the same stack with a layer of HfO₂, less this stack's. The learned potential is poor for open 4f shells, so it melted Y in place of Dy, and only the DFT relaxation tells the two apart. There Dy is trivalent, with its 4f electrons held in the core, so their levels are left out of the gap.", "check_against_measurements": "This method missed its check: for six elements, differences between mean shifts were 0.32 V off, where 0.25 was allowed and predicting no change gives 0.44. That supports a large change's direction, and not its size. The other quantities are unchecked. Measured with Dy alone, in other stacks: about −0.25 V from a 1 nm cap, of which an unknown share reached the interface (Van Elshocht et al., Journal of Vacuum Science and Technology B 27, 209, 2009). No measured shift was compared for Li.", "limits": "There is no silicon channel, gate metal or fixed charge, and the layer was put at the interface by hand. The potentials have no explicit long-range electrostatics. PET-MAD's energies favour large dipoles more than r²SCAN's do, so it probably exaggerates differences between layers. The slab's free faces can set its gap. The melt's height is fixed by an assumed volume for each oxide, which the added thickness mostly repeats.", "note": "This is one small glass. Its step scatters from glass to glass by 0.6 to 1.2 V, depending on the layer, so only the mean of many is a prediction. A state's shares are as our DFT code divides it among the atoms, and another division would give other shares.", "caution": "Some of these results are doubtful; see the notes after them.", "zero_of_the_shifts": "The blank only adds HfO₂ to HfO₂, which should shift nothing, yet its vacuum step lies 0.26 ± 0.05 V from that of the stack with no layer, for an unknown cause. So the zero of these shifts is unsure by about that much, and those from the blank were mostly more negative than the measured ones.", "threshold_shift_of_all_cells_V": {"mean": -0.614, "standard_error": 0.071, "cells": 128, "mean_from_the_stack_with_no_layer": -0.349}, "r2SCAN": {"vacuum_step_hafnia_less_silica_eV": -0.897, "slab_gap_eV": 4.342, "highest_filled_state_shares": {"O": 0.95, "Si": 0.01, "Hf": 0.02, "Li": 0.0, "Dy": 0.01}, "lowest_empty_state_shares": {"O": 0.48, "Si": 0.08, "Hf": 0.4, "Li": 0.02, "Dy": 0.02}, "threshold_shift_V": -0.696, "largest_force_left_eV_per_angstrom": 2.321, "dopants": {"Dy": {"effective_coordination_number": 5.86, "oxygen_bond_angstrom": 2.307, "share_of_its_oxygens_on_Si": 0.64, "share_of_its_oxygens_on_Hf": 0.45}, "Li": {"effective_coordination_number": 3.05, "oxygen_bond_angstrom": 1.998, "share_of_its_oxygens_on_Si": 0.77, "share_of_its_oxygens_on_Hf": 0.31}}, "Si_O_Si_bridges": 42, "oxygens_on_one_Si": 12, "O_O_bonds": 0}, "structure_from_the_learned_potentials": {"cell_angstrom": [10.5, 10.5, 28.0], "elements": "O O O Si O Si O Si O O O Si Si O Si O Si O O Si O O O Si Si O O O Si Si O Si O Si O Si O Si O Si O O Si O Si O O O O Si O O O O O O O O O O Si O Si O Si O O O O O Si O O O O O Hf O Hf Hf Hf Hf O O O O Hf O O Hf O O Hf O O Hf O O Hf O O O Hf O O O O Hf O Hf Hf O O O Hf O Hf O Hf O Hf O O Hf O O O O O O O O O O Hf Hf O Hf O Hf O O Hf O Li O Dy O Dy O O O Li O O Li Dy O Dy Li", "tags": "0001011001011100000101101101110001101010100110110100101011000011010100011111211122112121222222122211211121212212221112121112222121121121221221121111111111111111", "positions_angstrom": [[5.747, 2.725, 7.557], [1.735, 3.892, 5.588], [0.318, 4.396, 7.734], [6.217, 3.015, 9.066], [6.294, 5.914, 7.417], [5.101, 3.653, 11.688], [1.793, 4.138, 10.062], [0.259, 4.372, 6.107], [9.318, 0.576, 5.326], [6.133, 8.005, 12.003], [5.131, 6.697, 5.321], [2.294, 8.857, 13.768], [0.665, 4.968, 9.192], [0.984, 2.512, 12.041], [8.843, 1.992, 5.986], [10.344, 5.91, 5.704], [7.461, 5.685, 8.519], [9.013, 8.357, 5.966], [1.593, 8.544, 7.69], [6.021, 0.209, 10.658], [6.5, 4.325, 5.366], [5.796, 9.364, 9.605], [10.056, 10.146, 12.297], [5.953, 2.95, 5.968], [1.566, 8.076, 9.242], [4.71, 10.278, 11.622], [3.918, 0.04, 8.553], [9.983, 4.505, 10.335], [7.586, 7.489, 11.283], [4.344, 8.99, 8.896], [9.634, 3.344, 5.497], [9.035, 6.769, 6.168], [1.346, 0.962, 8.359], [0.727, 3.917, 11.323], [4.028, 2.556, 12.201], [6.416, 5.857, 5.787], [0.535, 8.889, 10.151], [2.049, 9.017, 6.208], [6.266, 1.495, 9.676], [10.226, 0.905, 8.39], [7.247, 6.454, 9.974], [4.352, 7.884, 7.66], [3.193, 3.701, 6.316], [1.102, 6.516, 9.208], [5.053, 9.068, 12.768], [0.735, 9.336, 5.35], [3.122, 8.309, 9.808], [4.543, 5.029, 12.339], [9.304, 1.963, 7.556], [7.152, 1.893, 12.977], [8.743, 6.346, 7.741], [9.842, 10.011, 7.663], [8.43, 6.56, 12.302], [4.4, 3.028, 5.403], [8.431, 8.769, 10.707], [3.531, 5.275, 6.797], [5.194, 3.816, 10.034], [0.896, 4.996, 12.52], [7.236, 1.981, 5.651], [2.794, 10.474, 6.315], [9.833, 9.723, 6.063], [7.792, 6.409, 5.213], [9.774, 9.733, 10.799], [8.688, 2.027, 13.431], [3.943, 6.858, 6.423], [9.688, 0.638, 9.9], [7.516, 4.09, 8.836], [1.014, 7.94, 13.48], [2.828, 7.73, 5.61], [3.059, 2.506, 7.438], [2.815, 0.906, 7.668], [7.053, 0.587, 11.876], [2.355, 5.243, 15.227], [5.334, 9.66, 14.199], [2.382, 2.727, 19.039], [9.691, 5.006, 15.412], [0.566, 5.603, 22.357], [4.27, 2.622, 17.002], [9.175, 4.089, 17.049], [0.598, 1.56, 18.563], [2.318, 8.267, 21.252], [7.565, 5.604, 22.357], [6.063, 1.858, 14.152], [0.576, 3.064, 17.094], [7.567, 6.856, 20.773], [5.803, 0.227, 18.902], [9.316, 8.267, 21.255], [4.271, 5.161, 17.021], [7.564, 4.132, 20.969], [5.813, 3.016, 21.259], [0.565, 9.382, 20.969], [9.314, 4.456, 22.784], [7.567, 0.351, 22.363], [7.564, 1.605, 20.781], [7.598, 10.468, 17.132], [0.566, 0.35, 22.363], [5.82, 9.704, 22.784], [2.316, 4.454, 22.786], [2.515, 3.904, 16.698], [2.309, 0.233, 18.72], [7.568, 9.385, 20.966], [5.874, 8.01, 19.118], [7.562, 6.621, 18.602], [9.317, 2.76, 19.066], [5.811, 1.648, 22.735], [3.625, 8.206, 12.883], [2.314, 6.896, 22.724], [0.594, 6.703, 18.692], [5.816, 6.899, 22.727], [4.064, 5.603, 22.355], [5.864, 4.022, 17.568], [4.062, 4.13, 20.967], [9.314, 9.702, 22.787], [9.317, 1.646, 22.735], [2.268, 9.232, 17.311], [7.389, 5.259, 17.07], [5.869, 9.264, 17.52], [2.313, 1.644, 22.738], [9.314, 9.353, 17.567], [5.813, 4.458, 22.781], [4.034, 1.362, 18.633], [5.801, 5.478, 19.015], [4.142, 7.918, 17.23], [2.314, 3.013, 21.262], [0.565, 6.855, 20.772], [4.066, 6.856, 20.772], [2.318, 9.701, 22.782], [9.284, 8.02, 19.148], [9.318, 6.897, 22.729], [9.465, 5.525, 18.474], [2.322, 7.986, 19.087], [0.565, 1.603, 20.78], [2.125, 5.504, 18.241], [4.159, 10.468, 16.945], [9.314, 3.016, 21.261], [4.017, 6.504, 18.621], [4.063, 1.604, 20.78], [5.818, 8.267, 21.253], [7.592, 8.023, 17.158], [4.068, 0.351, 22.362], [4.07, 9.383, 20.968], [9.372, 0.262, 18.958], [7.618, 1.404, 18.645], [0.566, 4.13, 20.97], [3.11, 0.944, 11.924], [0.492, 8.004, 17.172], [4.268, 1.038, 14.931], [2.576, 2.593, 14.987], [0.163, 1.17, 13.536], [2.289, 10.484, 13.468], [6.697, 3.272, 12.052], [0.482, 0.052, 16.966], [3.378, 6.834, 15.696], [5.824, 2.742, 19.143], [7.548, 2.755, 17.112], [4.281, 6.737, 11.763], [10.163, 6.312, 13.787], [2.594, 8.736, 15.36], [2.763, 4.095, 13.451], [8.113, 4.754, 11.332]]}, "structure_after_r2SCAN": {"cell_angstrom": [10.5, 10.5, 28.0], "elements": "O O O Si O Si O Si O O O Si Si O Si O Si O O Si O O O Si Si O O O Si Si O Si O Si O Si O Si O Si O O Si O Si O O O O Si O O O O O O O O O O Si O Si O Si O O O O O Si O O O O O Hf O Hf Hf Hf Hf O O O O Hf O O Hf O O Hf O O Hf O O Hf O O O Hf O O O O Hf O Hf Hf O O O Hf O Hf O Hf O Hf O O Hf O O O O O O O O O O Hf Hf O Hf O Hf O O Hf O Li O Dy O Dy O O O Li O O Li Dy O Dy Li", "tags": "0001011001011100000101101101110001101010100110110100101011000011010100011111211122112121222222122211211121212212221112121112222121121121221221121111111111111111", "positions_angstrom": [[5.747, 2.725, 7.557], [1.735, 3.892, 5.588], [0.318, 4.396, 7.734], [6.287, 2.998, 9.031], [6.294, 5.914, 7.417], [5.266, 3.542, 11.574], [1.724, 4.225, 10.101], [0.259, 4.372, 6.107], [9.318, 0.576, 5.326], [6.493, 7.905, 11.944], [5.131, 6.697, 5.321], [2.406, 8.578, 12.735], [0.611, 5.031, 9.173], [1.0, 2.19, 11.528], [8.843, 1.992, 5.986], [10.344, 5.91, 5.704], [7.461, 5.685, 8.519], [9.013, 8.357, 5.966], [1.593, 8.544, 7.69], [6.229, 0.169, 10.57], [6.5, 4.325, 5.366], [5.828, 9.354, 9.559], [10.069, 10.048, 12.351], [5.953, 2.95, 5.968], [1.566, 8.123, 9.275], [5.083, 10.25, 11.727], [3.918, 0.04, 8.553], [9.837, 4.34, 10.065], [7.911, 7.434, 11.186], [4.355, 8.992, 8.877], [9.634, 3.344, 5.497], [9.035, 6.769, 6.168], [1.346, 0.962, 8.359], [0.448, 3.614, 11.065], [4.132, 2.392, 11.893], [6.416, 5.857, 5.787], [0.63, 9.163, 10.021], [2.049, 9.017, 6.208], [6.347, 1.467, 9.607], [10.226, 0.905, 8.39], [7.309, 6.457, 9.949], [4.352, 7.884, 7.66], [3.193, 3.701, 6.316], [0.971, 6.591, 9.224], [5.367, 8.87, 12.618], [0.735, 9.336, 5.35], [3.141, 8.338, 9.781], [4.684, 4.875, 12.272], [9.304, 1.963, 7.556], [7.382, 1.831, 12.756], [8.743, 6.346, 7.741], [9.842, 10.011, 7.663], [8.81, 6.562, 12.17], [4.4, 3.028, 5.403], [8.592, 8.756, 10.534], [3.531, 5.275, 6.797], [5.232, 3.79, 9.958], [0.367, 4.519, 12.395], [7.236, 1.981, 5.651], [2.794, 10.474, 6.315], [9.833, 9.723, 6.063], [7.792, 6.409, 5.213], [9.846, 9.814, 10.798], [8.86, 2.124, 13.303], [3.943, 6.858, 6.423], [9.671, 0.728, 9.906], [7.516, 4.09, 8.836], [1.493, 7.569, 11.808], [2.828, 7.73, 5.61], [3.059, 2.506, 7.438], [2.815, 0.906, 7.668], [7.405, 0.562, 11.639], [2.104, 5.176, 14.307], [5.531, 9.34, 14.118], [2.189, 2.53, 17.758], [9.973, 5.272, 15.189], [0.36, 5.37, 21.142], [4.092, 2.393, 15.844], [9.007, 3.855, 16.228], [0.38, 1.234, 17.399], [2.111, 8.034, 20.037], [7.359, 5.371, 21.142], [6.166, 1.663, 13.772], [0.331, 2.661, 15.89], [7.361, 6.623, 19.558], [5.575, -0.01, 17.559], [9.109, 8.034, 20.04], [4.063, 4.926, 15.898], [7.358, 3.899, 19.754], [5.606, 2.783, 20.044], [0.359, 9.149, 19.754], [9.108, 4.223, 21.569], [7.361, 0.118, 21.148], [7.357, 1.372, 19.566], [7.456, 10.245, 15.923], [0.36, 0.117, 21.148], [5.614, 9.471, 21.57], [2.109, 4.221, 21.572], [2.277, 3.683, 15.78], [2.036, -0.014, 17.604], [7.362, 9.152, 19.751], [5.642, 7.756, 17.867], [7.319, 6.409, 17.44], [9.156, 2.505, 17.906], [5.604, 1.415, 21.52], [4.018, 7.982, 12.482], [2.108, 6.663, 21.51], [0.283, 6.406, 17.448], [5.609, 6.666, 21.512], [3.858, 5.37, 21.14], [5.679, 3.785, 16.42], [3.856, 3.897, 19.752], [9.107, 9.469, 21.572], [9.111, 1.413, 21.52], [2.086, 8.951, 16.177], [7.232, 5.013, 15.937], [5.697, 9.017, 16.133], [2.107, 1.411, 21.523], [9.08, 9.076, 16.331], [5.607, 4.225, 21.566], [3.819, 1.09, 17.434], [5.6, 5.221, 17.859], [3.924, 7.692, 16.03], [2.107, 2.78, 20.047], [0.359, 6.622, 19.557], [3.86, 6.623, 19.557], [2.112, 9.468, 21.567], [9.075, 7.801, 17.929], [9.112, 6.664, 21.514], [9.13, 5.218, 17.74], [2.053, 7.726, 17.859], [0.359, 1.37, 19.565], [1.901, 5.243, 17.186], [3.739, 10.245, 15.77], [9.107, 2.782, 20.046], [3.85, 6.302, 17.458], [3.856, 1.371, 19.565], [5.612, 8.034, 20.038], [7.409, 7.78, 15.948], [3.862, 0.118, 21.148], [3.864, 9.15, 19.754], [9.208, 0.0, 17.725], [7.39, 1.114, 17.45], [0.359, 3.897, 19.755], [2.608, 1.08, 11.297], [0.167, 7.715, 15.91], [4.151, 1.042, 13.909], [2.288, 2.439, 14.056], [0.303, 1.146, 13.592], [2.49, 10.23, 12.753], [6.861, 3.218, 11.881], [0.287, -0.162, 15.636], [3.4, 6.548, 14.592], [5.588, 2.478, 17.961], [7.369, 2.536, 16.054], [4.92, 6.541, 11.557], [10.751, 6.462, 13.626], [2.044, 8.121, 14.299], [2.602, 4.011, 12.609], [8.449, 4.712, 11.676]]}, "notes_on_the_results": {"known_limit": "Where our DFT code holds a lanthanide's 4f shell in the core, it uses pslibrary's PAW files with an added f projector. That projector was set by agreement with VASP, so a repeat in VASP isn't wholly independent. "}, "run_times": ["melt and quench of 2 cells with the learned potential PET-MAD, 64 runs (160 atoms): 2,082 to 7,195 s each on 4 vCPUs (AMD EPYC, Intel Xeon).", "r²SCAN relaxation in our DFT code, 128 runs (160 atoms): 103 to 866 s each on 16 vCPUs (AMD EPYC, Intel Xeon).", "HSE06 single point in our DFT code, 4 runs (160 atoms): 633 to 886 s each on 16 vCPUs (AMD EPYC, Intel Xeon)."]}